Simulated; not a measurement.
{"series": "Wet etching of Si(CH₃)(OH)₂–OSiH₃, with 4 further water molecules", "what_changes": "the etchant", "about": "These values are gathered from the members' own records, and the series may have further members that aren't given here. A pair of members is compared in the methods that have both. The methods disagree on it if two put it in opposite orders, each by more than any stated margin, and it's otherwise too close to tell if one is within that margin. Signs are counted likewise. A percentage is null where the mean size is within the margin. Agreement between methods doesn't show that they're right.", "quantities": [{"quantity": "the free-energy barrier at 25 °C, in kJ/mol, as the largest rise from the separate reactants, their complex or an intermediate", "methods_and_checks": ["Each cluster is a free molecule, whose name gives the bond that breaks after a dash, or as atoms 1 and 2 of its SMILES, and one step's rate isn't a film's etch rate. The functionals' values are def2-TZVPD single points by PySCF 2.15.1, in SMD water unless another continuum is named, on B3LYP-D4's structures, which a learned potential proposed, and with B3LYP-D4's vibrations. Any CCSD(T) is Psi4 1.11's DLPNO, with MP2's correction to the basis limit and ωB97M-V's solvation. The separate reactants are the cluster alone, and the etchant with its waters, each at 1 mol/L but for water, which is pure. Every method's barrier is along the path whose top is the lowest found by ωB97M-V, though it may start from a minimum beside that path, and every method's highest free energy is on that same path, which needn't be the lowest by the other methods. These calculations missed their check against measurements. ωB97M-V's barriers are 13 kJ/mol (17%) off on average for molecules in water, and order 49 of 53 clearly different pairs rightly, but its differences are about as far off as the measured ones are large. Against films' etch rates it's 27 kJ/mol (30%) off for Si, Ge and their compounds, and 44 (54%) too low for metals' oxides. It orders only 24 of 35 clear pairs of films rightly, and wrongly makes nitride faster than silica in dilute HF, and Ge slower than Si in H₂O₂.", {"for": ["OH⁻", "H₃O⁺ (hydrolysis)"], "about": "Water's own path also runs in such a bath, so a barrier above water's doesn't mean that this etchant slows the step."}, {"for": ["H₃O⁺ (hydrolysis)"], "about": "H₃O⁺ has to stay beside the bond, and one of its own few waters attacks, so its barrier is probably higher than in a bath. "}], "members": [{"member": "water", "note": "Associative.", "ωB97M-V": 101.4, "PBE0-D3(BJ)": 99.0, "r²SCAN-D4": 87.6, "LC-ωPBE-D3(BJ)": 101.3, "ωB97M-V in C-PCM": 107.2}, {"member": "OH⁻", "note": "Associative.", "ωB97M-V": 63.0, "PBE0-D3(BJ)": 71.0, "r²SCAN-D4": 65.5, "LC-ωPBE-D3(BJ)": 68.2, "ωB97M-V in C-PCM": 59.3}, {"member": "H₃O⁺ (hydrolysis)", "note": "Associative.", "PBE0-D3(BJ)": 82.1, "r²SCAN-D4": 79.0, "LC-ωPBE-D3(BJ)": 83.3}, {"member": "HF", "note": "Associative.", "ωB97M-V": 66.7, "PBE0-D3(BJ)": 68.1, "r²SCAN-D4": 59.4, "LC-ωPBE-D3(BJ)": 71.2, "ωB97M-V in C-PCM": 70.9}, {"member": "F⁻", "note": "Associative.", "ωB97M-V": 78.4, "PBE0-D3(BJ)": 79.3, "r²SCAN-D4": 69.2, "LC-ωPBE-D3(BJ)": 89.7, "ωB97M-V in C-PCM": 70.3}, {"member": "HF₂⁻", "note": "Associative.", "ωB97M-V": 65.4, "PBE0-D3(BJ)": 62.9, "r²SCAN-D4": 52.4, "LC-ωPBE-D3(BJ)": 69.2, "ωB97M-V in C-PCM": 60.5}, {"member": "H₃PO₄", "note": "Associative.", "ωB97M-V": 82.2, "PBE0-D3(BJ)": 72.0, "r²SCAN-D4": 67.2, "LC-ωPBE-D3(BJ)": 74.9, "ωB97M-V in C-PCM": 84.6}]}, {"quantity": "the path's highest free energy above the separate reactants at 25 °C, in kJ/mol", "methods_and_checks": ["Each cluster is a free molecule, whose name gives the bond that breaks after a dash, or as atoms 1 and 2 of its SMILES, and one step's rate isn't a film's etch rate. The functionals' values are def2-TZVPD single points by PySCF 2.15.1, in SMD water unless another continuum is named, on B3LYP-D4's structures, which a learned potential proposed, and with B3LYP-D4's vibrations. Any CCSD(T) is Psi4 1.11's DLPNO, with MP2's correction to the basis limit and ωB97M-V's solvation. The separate reactants are the cluster alone, and the etchant with its waters, each at 1 mol/L but for water, which is pure. Every method's barrier is along the path whose top is the lowest found by ωB97M-V, though it may start from a minimum beside that path, and every method's highest free energy is on that same path, which needn't be the lowest by the other methods. These calculations missed their check against measurements. ωB97M-V's barriers are 13 kJ/mol (17%) off on average for molecules in water, and order 49 of 53 clearly different pairs rightly, but its differences are about as far off as the measured ones are large. Against films' etch rates it's 27 kJ/mol (30%) off for Si, Ge and their compounds, and 44 (54%) too low for metals' oxides. It orders only 24 of 35 clear pairs of films rightly, and wrongly makes nitride faster than silica in dilute HF, and Ge slower than Si in H₂O₂.", {"for": ["OH⁻", "H₃O⁺ (hydrolysis)"], "about": "Water's own path also runs in such a bath, so a barrier above water's doesn't mean that this etchant slows the step."}, {"for": ["H₃O⁺ (hydrolysis)"], "about": "H₃O⁺ has to stay beside the bond, and one of its own few waters attacks, so its barrier is probably higher than in a bath. "}], "members": [{"member": "water", "ωB97M-V": 101.4, "PBE0-D3(BJ)": 99.0, "r²SCAN-D4": 87.6, "LC-ωPBE-D3(BJ)": 101.3, "ωB97M-V in C-PCM": 107.2}, {"member": "OH⁻", "ωB97M-V": 54.5, "PBE0-D3(BJ)": 57.1, "r²SCAN-D4": 51.2, "LC-ωPBE-D3(BJ)": 62.6, "ωB97M-V in C-PCM": 45.5}, {"member": "H₃O⁺ (hydrolysis)", "PBE0-D3(BJ)": 82.1, "r²SCAN-D4": 79.0, "LC-ωPBE-D3(BJ)": 83.3}, {"member": "HF", "ωB97M-V": 66.7, "PBE0-D3(BJ)": 68.1, "r²SCAN-D4": 59.4, "LC-ωPBE-D3(BJ)": 71.2, "ωB97M-V in C-PCM": 70.9}, {"member": "F⁻", "ωB97M-V": 78.4, "PBE0-D3(BJ)": 79.3, "r²SCAN-D4": 69.2, "LC-ωPBE-D3(BJ)": 89.7, "ωB97M-V in C-PCM": 70.3}, {"member": "HF₂⁻", "ωB97M-V": 65.4, "PBE0-D3(BJ)": 62.9, "r²SCAN-D4": 52.4, "LC-ωPBE-D3(BJ)": 69.2, "ωB97M-V in C-PCM": 60.5}, {"member": "H₃PO₄", "ωB97M-V": 82.2, "PBE0-D3(BJ)": 72.0, "r²SCAN-D4": 67.2, "LC-ωPBE-D3(BJ)": 74.9, "ωB97M-V in C-PCM": 84.6}]}, {"quantity": "the free energy of the whole reaction with the neutral reagent, between separate molecules with no explicit water at 25 °C, in kJ/mol", "methods_and_checks": ["Each cluster is a free molecule, whose name gives the bond that breaks after a dash, or as atoms 1 and 2 of its SMILES, and one step's rate isn't a film's etch rate. The functionals' values are def2-TZVPD single points by PySCF 2.15.1, in SMD water unless another continuum is named, on B3LYP-D4's structures, which a learned potential proposed, and with B3LYP-D4's vibrations. Any CCSD(T) is Psi4 1.11's DLPNO, with MP2's correction to the basis limit and ωB97M-V's solvation. The separate reactants are the cluster alone, and the etchant with its waters, each at 1 mol/L but for water, which is pure.", "Against eight measured equilibria, ωB97M-V's net reactions are 28 kJ/mol (109%) too favourable for the four in which HF replaces a borate's OH, and 6 (47%) off on average for the rest.", {"for": ["HF"], "about": "Against the NBS tables (Wagman et al., J. Phys. Chem. Ref. Data 11, Suppl. 2, 1982), ωB97M-V in SMD hydrates a lone HF 14 kJ/mol (43%) too weakly, and a water 4 kJ/mol (16%) too strongly, which by itself makes the side with HF too high."}], "members": [{"member": "water", "ωB97M-V": 4.8, "PBE0-D3(BJ)": 5.0, "r²SCAN-D4": 4.0, "LC-ωPBE-D3(BJ)": 6.6, "CCSD(T)": 6.9, "ωB97M-V in C-PCM": 5.6}, {"member": "HF", "ωB97M-V": -34.7, "PBE0-D3(BJ)": -32.7, "r²SCAN-D4": -36.9, "LC-ωPBE-D3(BJ)": -32.0, "CCSD(T)": -32.4, "ωB97M-V in C-PCM": -31.3}, {"member": "H₃PO₄", "ωB97M-V": 5.0, "PBE0-D3(BJ)": 4.6, "r²SCAN-D4": 5.5, "LC-ωPBE-D3(BJ)": 4.6, "CCSD(T)": 5.8, "ωB97M-V in C-PCM": 3.8}], "agreement": {"margin": 4.0, "all methods": {"on_each_member's_sign": {"agree": 1, "disagree": 0, "too_close_to_tell": 2}, "on_each_pair's_order": {"agree": 2, "disagree": 0, "too_close_to_tell": 1}}, "PBE0-D3(BJ) against ωB97M-V": {"on_each_member's_sign": {"agree": 3, "disagree": 0}, "on_each_pair's_order": {"agree": 2, "disagree": 0, "too_close_to_tell": 1}, "mean_difference": 0.6, "mean_absolute_difference_as_percent_of_the_mean_size": 5.8, "mean_absolute_difference_in_changes_between_members_as_percent_of_their_mean_size": 6.0}, "r²SCAN-D4 against ωB97M-V": {"on_each_member's_sign": {"agree": 2, "disagree": 0, "too_close_to_tell": 1}, "on_each_pair's_order": {"agree": 2, "disagree": 0, "too_close_to_tell": 1}, "mean_difference": -0.833, "mean_absolute_difference_as_percent_of_the_mean_size": 7.9, "mean_absolute_difference_in_changes_between_members_as_percent_of_their_mean_size": 6.8}, "LC-ωPBE-D3(BJ) against ωB97M-V": {"on_each_member's_sign": {"agree": 3, "disagree": 0}, "on_each_pair's_order": {"agree": 2, "disagree": 0, "too_close_to_tell": 1}, "mean_difference": 1.37, "mean_absolute_difference_as_percent_of_the_mean_size": 11.0, "mean_absolute_difference_in_changes_between_members_as_percent_of_their_mean_size": 7.8}, "CCSD(T) against ωB97M-V": {"on_each_member's_sign": {"agree": 3, "disagree": 0}, "on_each_pair's_order": {"agree": 2, "disagree": 0, "too_close_to_tell": 1}, "mean_difference": 1.73, "mean_absolute_difference_as_percent_of_the_mean_size": 11.7, "mean_absolute_difference_in_changes_between_members_as_percent_of_their_mean_size": 3.8}, "ωB97M-V in C-PCM against ωB97M-V": {"on_each_member's_sign": {"agree": 2, "disagree": 0, "too_close_to_tell": 1}, "on_each_pair's_order": {"agree": 2, "disagree": 0, "too_close_to_tell": 1}, "mean_difference": 1.0, "mean_absolute_difference_as_percent_of_the_mean_size": 12.1, "mean_absolute_difference_in_changes_between_members_as_percent_of_their_mean_size": 11.6}}}]}